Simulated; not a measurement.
{"formula": "KGdMgS3", "space_group": "P2_1/m", "property": "effective masses", "method": {"name": "r²SCAN+rVV10 without spin–orbit coupling or phonons, as the bare bands' conductivity masses, averaged over each edge's carriers at 300 K", "program": "The DFT code and BoltzTraP2 26.3.1", "known_error": "We have no test on magnets, whose masses depend strongly on the functional."}, "notes": ["A carrier's mass is the harmonic mean over directions.", "The distance to the next band is the least at one k-point, among the states within 0.1 eV of the edge.", "The masses are averaged over magnetic domains.", "Spin–orbit coupling on its heavy atoms can change the masses markedly.", "The moments are held in their order, which a real crystal may have lost at 300 K. Another order, even of nearly the same energy, can halve or double a heavy mass.", "The remaining notes are on the crystal's structure and ground state.", "The gap in r²SCAN+rVV10 is typically 20 to 30% too narrow, by our tests.", "r²SCAN+rVV10 can choose the wrong magnetic order, or give one to a crystal that really has none."], "values": {"electron_mass_mₑ": 2.4, "electron_masses_by_direction_mₑ": {"along a": 1.4, "along b": 2.0, "normal to the ab plane": 12}, "electron_density_of_states_mass_mₑ": 2.1, "effective_density_of_conduction_states_at_300_K_per_cm3": 7.4e+19, "distance_to_the_next_conduction_band_of_its_spin_eV": 0.04, "hole_mass_mₑ": 2.6, "hole_masses_by_direction_mₑ": {"at 5° from a": 1.4, "along b": 3.1, "at 5° from the normal to the ab plane": 9.1}, "hole_density_of_states_mass_mₑ": 4.2, "effective_density_of_valence_states_at_300_K_per_cm3": 2.1e+20, "distance_to_the_next_valence_band_of_its_spin_eV": 0.0}, "structure": {"cell": {"a": 8.606, "b": 4.109, "c": 9.479, "beta": 104.86}, "sites": [["K", "2e", 0.1997, 0.25, 0.2214], ["Gd", "2e", 0.6666, 0.25, 0.1375], ["Mg", "2e", 0.0864, 0.25, 0.6081], ["S", "2e", 0.1148, 0.25, 0.8638], ["S", "2e", 0.5423, 0.25, 0.8447], ["S", "2e", 0.8023, 0.25, 0.4628]], "relaxed_in": "r²SCAN+rVV10", "starting_structure": "a calculated one from the Open Quantum Materials Database"}, "ground_state": {"method": "r²SCAN+rVV10", "program": "dft", "energy_above_hull_meV_per_atom": 110, "magnetic_order": "antiferromagnetic"}, "notes_on_the_results": {"notes": ["The magnetic cell is twice as large as the crystal's primitive cell. That folds the bands, so the next band can be the same one, brought from another wavevector."]}, "run_times": {"this_property": ["r²SCAN+rVV10 single point with band energies, 8 runs (24 atoms, 60 k-points, spin-polarised): from 40 s (bands at 160 k-points) to 92 s (bands at 14 k-points) on 16 vCPUs, summing to 7.6 min.", "BoltzTraP2, band interpolation and Boltzmann transport (24 atoms, 48 bands, 581 irreducible k-points): 49 s on 4 vCPUs (AMD EPYC).", "Together these used 2.1 vCPU-hours."]}}